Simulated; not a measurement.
{"formula": "Nb2Al0.75Ga0.25C", "space_group": "P6_3/mmc", "property": "random alloy", "of": {"alloy": "Nb2Al1-xGaxC", "x": 0.25}, "method": {"name": "r²SCAN on a special quasirandom cell of 64 atoms, at 0 K and without the entropy of mixing", "program": "The DFT code, and icet 4.0 for the arrangement", "known_error": "We have no test on such alloys, and in our tests on eight alloys of two metals, the mixing energy missed the measured or fitted one by 17 meV per atom on average, and by 48 in Cu–Au."}, "notes": ["Neither end member was found to have moments, and the cell was calculated without spin.", "The cell holds only 4 Ga atoms, so it is a rough stand-in for a random alloy.", "The distances are means over each shared site's 12 nearest atoms."], "structure": {"cell": {"a": 3.111, "c": 13.869}, "sites": [["Nb", "4f", "1/3", "2/3", 0.5896], [{"Al": 0.75, "Ga": 0.25}, "2c", "1/3", "2/3", 0.25], ["C", "2a", 0, 0, 0]], "relaxed_in": "r²SCAN", "starting_structure": "one between the relaxed Nb2AlC and Nb2GaC, both begun in the structure of Nb2AlC, which is a calculated one from the Materials Project"}, "values": {"mixing_energy_meV_per_atom": 2.5, "interaction_parameter_eV_per_shared_site": 0.053, "formation_energy_eV_per_atom": -0.596, "density_g_per_cm3": 6.73, "volume_Å3_per_atom": 14.53, "volume_above_vegards_law_percent": 0.0, "mean_nearest_neighbour_distances_Å": {"Nb–Al": 2.86, "Nb–Ga": 2.85, "Al–Al": 3.1, "Al–Ga": 3.12, "Ga–Ga": 3.14}}, "ground_state": {"method": "r²SCAN", "program": "dft", "energy_above_hull_meV_per_atom": 6}, "notes_on_the_results": {"notes": ["Among measured and predicted phases the hull is of Nb6C5 (C2/m), Nb3GaC (Cmcm), NbAl3 (I4/mmm) and Nb3Al2C (P4_132), and lies 4 meV per atom below the end members in this structure, from which the mixing energy is taken.", "The mixing energy takes the end members on the cell's own k-points, and would be 1.8 meV per atom with them on their usual meshes. In our tests on small cells of metals, the k-points left errors of up to 4 meV per atom in the mixing energy.", "The structure is the supercell's average, in Nb2AlC's symmetry, and the atoms lie up to 0.03 Å from its sites. A learned potential took the relaxation's first steps, and DFT finished it.", "The formation energy is relative to bcc Nb, fcc Al, α-Ga and graphite."]}, "run_times": {"this_property": ["r²SCAN single point, 5 runs (8 atoms): from 5 s (363 k-points, light settings) to 11 s (363 k-points, spin-polarised, light settings) on 4 vCPUs, summing to 41 s.", "r²SCAN relaxation (8 atoms, 432 k-points, 4 steps): 6 s on 4 vCPUs (AMD EPYC 9R45).", "r²SCAN single point with band energies (8 atoms, 507 k-points, bands at 164 k-points): 10 s on 4 vCPUs (Intel Xeon 6975P-C).", "The learned potential PET-MAD, first guess at the structure, which DFT may not use (8 atoms): 8 s on 4 vCPUs (AMD EPYC).", "r²SCAN single point, 5 runs (8 atoms): from 5 s (363 k-points, light settings) to 10 s (1,024 k-points) on 4 vCPUs (Intel Xeon), summing to 38 s.", "r²SCAN single point, 3 runs: from 14 s (8 atoms, 864 k-points) to 4.6 min (64 atoms, 108 k-points) on 16 vCPUs, summing to 5.5 min.", "r²SCAN relaxation (8 atoms, 432 k-points, 5 steps): 25 s on 4 vCPUs (Intel Xeon).", "r²SCAN relaxation (64 atoms, 60 k-points, 4 steps): 2.9 min on 16 vCPUs (Intel Xeon).", "r²SCAN single point with band energies (8 atoms, 441 k-points, bands at 164 k-points): 39 s on 4 vCPUs (Intel Xeon).", "The learned potential PET-MAD, relaxations of the shaken end members, with the choice of their supercell (64 atoms): 21 s on 4 vCPUs (Intel Xeon).", "icet and the learned potential PET-MAD, search for a special quasirandom structure, and its relaxation to start DFT from (64 atoms): 24 s on 4 vCPUs (Intel Xeon).", "Together these used 2.5 vCPU-hours.", "Its runs, timed or not, include those on its pure end members."]}}